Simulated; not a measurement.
{"formula": "NaAg2TeCl8", "space_group": "P2/m", "property": "magnetic ordering temperature, exchange couplings and magnons", "method": {"name": "r²SCAN linear response, with a classical Monte Carlo", "program": "The DFT code and UppASD 6.0.2"}, "notes": ["These values belong to the calculated collinear order, which may well not be the real one, and another order would have others.", "The spins are turned slightly, with all the electrons free to relax, and the energy is mapped on E = −Σ J e·e over pairs of unit vectors, so a positive J favours parallel spins.", "The Curie–Weiss temperature is much rougher than an ordering temperature, and can have the wrong sign where couplings compete.", "A coupling's neighbours are the number of such pairs that an atom of its first site has, on average.", "An element's sites are numbered as they come in the structure.", "The values leave out spin–orbit coupling.", "The remaining notes are on the crystal's structure and ground state.", "Without a U, r²SCAN+rVV10 can turn an insulating oxide or halide with moments into a metal.", "r²SCAN+rVV10 can give a metal moments that are too large, or that the real one lacks, and can choose the wrong order."], "caution": "Some of these results are doubtful; see the notes after them.", "values": {"curie_temperature_K": 33, "mean_field_temperature_K": 261, "curie_weiss_temperature_K": 183, "model_keeps_the_order": true, "magnon_bandwidth_meV": 1140, "spin_wave_stiffness_meV_Å2": 108, "exchange_stiffness_pJ_per_m": 0.14, "mean_spins_with_what_they_induce_μB": {"Ag": 0.33, "Cl1": 0.17}, "chief_couplings": [{"pair": "Ag–Cl1", "distance_Å": 2.5, "neighbours": 2, "J_meV": 28.2}, {"pair": "Ag–Cl1", "distance_Å": 6.16, "neighbours": 2, "J_meV": 3.6}, {"pair": "Ag–Cl1", "distance_Å": 6.16, "neighbours": 2, "J_meV": 0.0}, {"pair": "Cl1–Cl1", "distance_Å": 3.38, "neighbours": 1, "J_meV": 11.5}, {"pair": "Cl1–Cl1", "distance_Å": 3.65, "neighbours": 1, "J_meV": 0.5}, {"pair": "Ag–Ag", "distance_Å": 3.7, "neighbours": 1, "J_meV": -20.8}, {"pair": "Ag–Ag", "distance_Å": 4.07, "neighbours": 1, "J_meV": 19.2}, {"pair": "Ag–Ag", "distance_Å": 7.77, "neighbours": 2, "J_meV": -2.5}]}, "structure": {"cell": {"a": 6.054, "b": 7.771, "c": 6.455, "beta": 94.63}, "sites": [["Na", "1a", 0, 0, 0], ["Ag", "2l", 0.5, 0.238, 0.5], ["Te", "1b", 0, 0.5, 0], ["Cl", "2m", 0.251, 0, 0.3621], ["Cl", "2n", 0.2689, 0.5, 0.3448], ["Cl", "4o", 0.2346, 0.269, 0.8485]], "relaxed_in": "r²SCAN+rVV10", "starting_structure": "a calculated one from the Alexandria database"}, "ground_state": {"method": "r²SCAN+rVV10", "program": "dft", "energy_above_hull_meV_per_atom": 50, "magnetic_order": "ferromagnetic", "kind_of_order_is_decided_in_this_method": false}, "notes_on_the_results": {"notes": ["No d or f shell in it has a moment of over 0.25 μB, so the model takes the atoms with the largest moments for its spins. Such moments needn't act as rigid spins, so its temperatures may be far off.", "An oxide or a halide without a gap is often a false metal, whose couplings can be far from the real crystal's.", "In this calculation it is a metal. Divalent silver is like divalent copper, for which KCuF₃ came out over four times too warm, and it has hardly been tested here.", "All of one atom's couplings add up to: Ag +55.9, Cl1 +77.0 meV. The model fades them out between 12 and 24 Å, and each sum is of the faded ones, though the chief couplings are given whole.", "In the model this order is stable against every small turn, so no spiral, canting or other order lies lower.", "Moments this small change their size as they turn, which the model leaves out, so the temperatures may be wrong by a factor of two or more.", "The magnons are from linear spin-wave theory without anisotropy. Their stiffness is the geometric mean of three principal values that run from 17 to 360 meV Å². The higher magnons would be broadened by the electrons' spin flips. The model holds these small moments at a fixed size, so its magnons may be far off.", "The response is on a k-mesh of 288 points, with a smearing of 0.1 eV.", "A metal's distant couplings converge slowly. In our test on 142 metals of up to 16 atoms, by the force theorem, a k-mesh 1.5 times as fine, with the couplings faded out by 36 Å, changed the mean-field temperature by a median 1%. It changed those stiffnesses and magnon speeds that we would give as values by a median 3%, and one in ten by over 14%, and it reversed the order's stability against small turns in 9 of the metals.", "The remaining notes are on the crystal's structure and ground state.", "The crystal's strongest bonds, judged by their lengths, formed layers before its relaxation, and now form a three-dimensional network.", "The magnetic order is undecided, since the lowest states are too close to rank with confidence.", "The ground state's Fermi level lies about 0.3 eV below a gap of about 1.3 eV, with 1 hole between them for every 12 atoms."]}, "run_times": {"this_property": ["r²SCAN single point (12 atoms, 60 k-points, spin-polarised, light settings): 22 s on 4 vCPUs (Intel Xeon).", "r²SCAN single point with exchange couplings (12 atoms, 288 k-points, spin-polarised): 4.7 min on 16 vCPUs (Intel Xeon).", "UppASD, classical Heisenberg Monte Carlo temperature scan with the model's ground state and spin waves (4 spins and 1,523 couplings per cell, supercells of some thousands of spins): 3.6 min on 2 vCPUs (AMD EPYC).", "Together these used 84 vCPU-minutes."]}}